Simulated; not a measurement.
{"formula": "MgSeO4", "space_group": "Pnma", "property": "point defect", "of": {"defect": "O vacancy", "site": ["O", "4c", 0.1219, 0.25, 0.7941]}, "method": {"name": "r²SCAN supercell at one k-point, searched from several starting structures in PBEsol, corrected for its size, and set against HSE06's band edges", "program": "VASP 6.6.1, with our DFT code for the band edges and the permittivity, and pydefect 0.10.1 for the correction", "known_error": "Seven anion vacancies' levels were 0.6 eV from measured ones on average; formation energies were 0.5 eV off for Schottky and Frenkel pairs, nearly all in halides, and a like calculation of neutral oxygen vacancies was 0.8 eV off."}, "notes": ["The remaining notes are on the crystal's structure and ground state.", "The gap in r²SCAN is typically 20 to 30% too narrow, by our tests."], "caution": "Some of these results are doubtful; see the notes after them.", "values": {"host_band_gap_eV": 5.63, "stable_charges": [2, 1, 0], "further_charges_may_be_stable": true, "transition_levels": [{"charges": "+2/+1", "above_valence_band_eV": 0.76, "below_conduction_band_eV": 4.87}, {"charges": "+1/0", "above_valence_band_eV": 1.58, "below_conduction_band_eV": 4.04}], "formation_energy_with_fermi_level_at_valence_band_top_eV": {"+2": -1.56, "+1": -0.8, "0": 0.78}, "formation_energy_with_fermi_level_in_mid_gap_eV": 0.78, "growth_for_these_energies": {"chemical_potentials_from_elements_at_0_K_eV": {"O": -0.44}, "in_equilibrium_with": ["solid MgSeO₃ (structure by analogy)"]}, "unpaired_electrons": {"+2": 0, "+1": 1, "0": 0}, "capture_of_a_carrier": {"charge_before": 1, "captures": "electron", "zero_phonon_line_eV": 4.04, "relaxation_energy_eV": 1.06, "mean_phonon_energy_meV": 68, "huang_rhys_factor": 15.6, "classical_barrier_to_nonradiative_capture_eV": 2.11, "emission_peak_if_radiative_eV": 2.99, "emission_width_at_300_K_eV": 0.68}}, "structure": {"cell": {"a": 9.035, "b": 6.712, "c": 4.918}, "sites": [["Mg", "4a", 0, 0, 0], ["Se", "4c", 0.1808, 0.25, 0.4756], ["O", "4c", 0.1219, 0.25, 0.7941], ["O", "4c", 0.3644, 0.25, 0.4444], ["O", "8d", 0.1247, 0.0467, 0.3281]], "relaxed_in": "r²SCAN", "starting_structure": "a calculated one from the Materials Project"}, "ground_state": {"method": "r²SCAN", "program": "our DFT code", "energy_above_hull_meV_per_atom": 0, "magnetic_order": "none"}, "notes_on_the_results": {"notes": ["Charges from +2 to 0 were calculated, in a supercell of 96 atoms whose images lie 11.3 Å apart. There, at one mean-value k-point, away from Γ, VASP relaxed about 14 defect structures with PBEsol, and then, with r²SCAN, the best at each charge that the defect held. A relaxation stops, often at its first step in the second functional, once it is predicted to gain under 4 meV more in the first or 8 meV in the second, and that gain is counted. One that runs out of steps may have up to 50 meV left. The size correction (after Kumagai and Oba) uses a static permittivity of 7.2 to 8.5 by axis. Of three sites it is on the one that is lowest at a charge of +2, by 0.36 and 0.45 eV in PBEsol. Its other charges were started only there, and on another site its levels may differ.", "Aligned by the mean electrostatic potential, HSE06's valence-band top lies 0.87 eV below r²SCAN's, and its conduction-band bottom 0.48 eV above r²SCAN's, whose gap is 4.27 eV with the supercell's settings. Unless it is said below, a deep level stays put while those edges move, so its depth changes by that edge's shift.", "At a charge of +2, one Se atom nearby moves 1.3 Å away from the site, and then has 4 O at 1.62 to 1.95 Å. At a charge of +1, with one unpaired electron and 88% of the atoms' spin on three O and one Se, its nearest Se (at first 1.65 Å away) moves about 0.1 Å outwards. At a charge of 0, its nearest Se (at first 1.65 Å away) moves about 0.1 Å inwards.", "By these energies the crystal can't form from O₂ at 1000 K and 1 bar (−1.10 eV for O), so the growth that needs the least of that gas is taken, whether or not it is the best.", "At a charge of +1 the defect can capture an electron from the conduction-band bottom, which frees 4.04 eV. The atoms then move, by 2.7 amu^½ Å in mass-weighted distance, and give 1.06 eV to phonons, so the emission peaks at 2.99 eV. Of that relaxation, 0.39 eV is the correction for the cell's size, mostly for the ions' polarisation beyond it. The motion and its forces are only those within the cell. By the forces that set off that motion, the phonons' mean energy is 68 meV, and so the Huang–Rhys factor is 16. That makes the band 0.63 eV wide at half its height in the cold, and 0.68 eV at 300 K. The two states' parabolas cross 2.1 eV up, which is the classical barrier to capture without light. Any error in HSE06's gap passes into these energies. Stiff modes rule the phonons' mean energy, so the Huang–Rhys factor is a lower bound. The electron is taken from its band's edge, though by this method it first traps itself in this crystal, by 1.25 eV, which would lower the zero-phonon line by as much. In our tests in GaN, this method's emission peaks were 0.15 to 0.9 eV too low.", "No run was made at a negative charge, since the search stops where PBEsol shows no level of the defect's own for more electrons, so such a state isn't ruled out.", "Where this defect's charge is +2, an atom has left its site, or a carrier lies some way off, so the defect has no clear centre. The size correction's point charge is then put at whichever of several places, among the defect's parts, makes the correction largest. One point charge describes so extended a defect only roughly, so that energy and its levels are less sure.", "With the Fermi level less than 0.80 eV above the valence-band top its energy is below zero, so it would form until it had pushed the Fermi level back.", "The level (+2/+1) lies inside r²SCAN's own valence band, and would leave the gap if it moved with that edge to HSE06's. By this method, the last hole at a charge of +2 is bound hardly more deeply, if at all, than one that traps itself in the perfect crystal, which gains 0.91 eV with its self-interaction avoided. So it may belong or pass to the host, and that charge may not be stable. Only the nearest neighbours are listed, so longer bonds may be left out. HSE06 often makes so wide a gap too narrow, by a few tenths of an eV or, in the widest, by over 2 eV, so levels may lie further from one edge or both than is given, and one just inside the true gap may be missed. The edges' error also passes into the formation energies of charged states, and of those with a shallow or localised carrier.", "At +2 the search also started with the cation that has lost its O bonded to another anion nearby. The sites were compared without such starts, which only the reported one had. Where that left a charge with several likely forms, r²SCAN relaxed each, and chose among them. A lower form that none of the starts leads to isn't ruled out.", "Another form of this crystal is 2 meV per atom lower, so this one may be unstable to a distortion that this supercell can't hold."]}, "run_times": {"this_property": ["Our DFT code, r²SCAN single point (24 atoms, 36 k-points): 13 s on 4 vCPUs (AMD EPYC).", "Our DFT code, HSE06 single point with band energies (24 atoms, 16 k-points, bands at 2 k-points): 80 s on 16 vCPUs (AMD EPYC).", "Our DFT code, r²SCAN single point with band energies (24 atoms, 90 k-points, bands at 4 k-points): 21 s on 4 vCPUs (AMD EPYC).", "Our DFT code, r²SCAN DFPT Γ-point phonons, permittivity and Born charges with their ground state (24 atoms, 36 k-points, further k-points of its own for the field's response): 57 s on 16 vCPUs (AMD EPYC).", "pydefect, finite-size charge corrections, 16 runs: 2 to 4 s each on 4 vCPUs, summing to 43 s.", "Its runs, timed or not, include those on the perfect crystal, and any on an element, but not those behind its hull of competing phases."]}}